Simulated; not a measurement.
{"what": "Modifying a surface, as before an etch: added HF, on bare MgO(100)", "coverage": "4 HF molecules in the cell, which is 2.8 per nm², or 1/4 for each (1×1) cell of the unreconstructed face", "series": "The coverage changes, through 1, 4, 8, 12, 16 and 24 in the cell.", "method": "Plane-wave PAW DFT in our DFT code, with a smooth cutoff centred on 570 eV, a Γ-centred 2×2 mesh, a dipole correction, and Gaussian smearing of 0.02 eV, extrapolated to zero. Slabs and gases were relaxed in r²SCAN+rVV10. RPBE, rev-vdW-DF2 and HSE06 are single points on the r²SCAN+rVV10 structures and lattice, and of those only rev-vdW-DF2 has dispersion. The cell keeps the untreated lattice, so a modified layer can be strained. Energies have no zero-point, thermal or spin–orbit terms, and none is a barrier. Each slab's energy had a search for lower electronic states, spin-polarised ones included (a lighter one in HSE06). Each gas is the lowest of a few shapes, in each functional's own lowest spin, which needn't be the measured ground state.", "starting_surface": "Mg₄₈O₄₈, over 140.8 Å². The slab was cut from the bulk crystal, with 3 planes, of which the lowest is held. Its back is bare and relaxed.", "search": "Basin hopping with short anneals, on the learned potentials PET-MAD-XS and PET-MAD-S (1.6), which have no spin, tried 11,171 structures, with the added atoms on the surface, in its bonds and beneath it. From the lowest, 400 more were tried on another learned potential. The lowest structures at a neighbouring coverage (after a further search) and with other added elements were also tried here, first on a learned potential. The surface's own atoms could move, but none was added or lost. A structure didn't count if a molecule had come off (but for a hydride that hydrogen bonds hold), if two like added atoms had bonded, if one lay among the held atoms, or if it stood over 6 Å above the starting top. DFT calculated 20 of them and relaxed 12, with PET-MAD-S choosing the optimiser's steps. The lowest in this cell needn't be the real surface's form, nor one that it can reach.", "known_errors": "This surface's values haven't been checked against measurements. On elemental metals, r²SCAN+rVV10 overbound 14 measured adatoms by a mean 12% of their bonds (0.41 eV), and RPBE erred by 5%. Against nine measured enthalpies of reactions among main-group gases, the bare electronic energies were off by a mean 2% (0.16 eV) in r²SCAN+rVV10, 8% in RPBE, 5% in rev-vdW-DF2 and 2% in HSE06. Against four of tungsten's fluorides, which also lack spin–orbit coupling, r²SCAN+rVV10 overbound by a mean 7% (0.9 eV). Removal energies haven't been checked against measurements, and aren't etch rates. They can jump by several eV between coverages, with how well the hole heals. Of about 1,600 whose remaining atoms another calculation also reached, a fifth were over 10% lower with the rest in its lowest known form. RPBE's removal energies can be far below the others'. In one test each on Si, TiN and HfO₂, relaxing the slabs in RPBE at its own volume raised them by 1, 5 and 19% (up to 0.65 eV), which closed under a fifth of that difference. A second search, twice as hard and from another seed, ended over 0.05 eV a cell above or below the first in 3 of 78 plain overlayers, and in 33 of 76 rebuilt layers. Those 33 differed by a median 3% of the mean reaction energy (0.04 eV), and four by over 10%. On the same structures and one k-point, VASP differed from our DFT code by a mean 0.7% in both 173 reaction energies (0.01 eV) and 100 removal energies (0.03 eV). Lower structures can still have been missed. A rebuilt layer's shift of levels depends on the structure that its search ended in, which all the methods share. In 76 such layers a second search moved it by a mean 22% (0.24 eV) in r²SCAN+rVV10, and by up to 2 eV, with a change of sign. It moved 78 plain overlayers' shifts by a mean 4%, and seven of those by 0.05 to 0.5 eV.", "lowest_structure_in_r²SCAN+rVV10": "Back bonds broken in the cell: 7. Added atoms that lie beneath a neighbour, other than H on N, O or a halogen: 1. Atoms other than H, N, O, S and halogens that lie over 1.2 Å from the starting places that they best match: 1 Mg (up to 2.8 Å; 1 lifted by over 1.5 Å, and at most 2.1). Still whole: 0 of the 4 HF.", "reaction_energies_eV (negative is downhill)": [{"reaction": "HF(g) → HF(surface, split or whole)", "mean_from_the_starting_surface": {"r²SCAN+rVV10": -1.61, "RPBE": -1.08, "rev-vdW-DF2": -1.4, "HSE06": -1.4}, "methods_on_its_sign": "they agree", "mean_from_1_to_4_in_the_cell": {"r²SCAN+rVV10": -1.76, "RPBE": -1.22, "rev-vdW-DF2": -1.54, "HSE06": -1.55}}], "taking_off_an_atom": {"about": "The energy to take one atom of the surface into the gas, alone or with ligands from within 5 Å. PET-MAD-S ranked up to 12 unlike atoms that have enough within that reach, mostly with only their own and the nearest others, and DFT relaxed what the easiest of those left behind. That had no further search, so each value is an upper bound on its reaction's energy in this cell. A lone atom was taken from a modified site. Bonds and moves are net changes, since a like atom can drop into the hole. Only these products were tried.", "from_this_surface": [{"leaves_as": "MgF₂(g)", "its_unpaired_electrons_in_r²SCAN+rVV10": 0, "energy_eV": {"r²SCAN+rVV10": 4.41, "RPBE": 2.91, "rev-vdW-DF2": 3.78, "HSE06": 3.81}, "methods_on_the_sign": "they agree", "bonds_cut": {"Mg–O": 1, "Mg–F": 3}, "its_ligands": "It had 2 of its 2 ligands already.", "atoms_tried": 11, "largest_move_of_the_rest_Å": 2.26}, {"leaves_as": "H₂O(g)", "its_unpaired_electrons_in_r²SCAN+rVV10": 0, "energy_eV": {"r²SCAN+rVV10": 2.15, "RPBE": 1.29, "rev-vdW-DF2": 1.84, "HSE06": 1.83}, "methods_on_the_sign": "they agree", "bonds_cut": {"Mg–O": 2, "O–H": 1}, "its_ligands": "It had 1 of its 2 ligands, and took 1 from other atoms.", "atoms_tried": 9, "largest_move_of_the_rest_Å": 2.36}]}, "the_modified_layer": {"about": "All in r²SCAN+rVV10, as means over each group. For the surface's own atoms, two numbers are the values before and after the modification. Bonds are judged by distance. A back bond joins two of the starting surface's atoms, other than H and terminal groups, and counts as broken once it's 25% longer or another atom has gone into it. ICOHP (more negative for a stronger covalent bond, and not a bond energy) and the bond order ICOBI come from our DFT code's own, still provisional projection, and compare only between bonds of the same elements. Bader's charges are left out where their basins are in doubt. Löwdin's depend on the projection, and show only trends. An H on an anion can lie near enough to Mg to count as bonded to it, here and in the removals, which is only a contact.", "added_atoms": [{"atoms": "2 F, bonded to 2 Mg", "height_over_those_Å": 0.9, "Bader_charge_e": -0.91, "Löwdin_charge_e": -0.8, "F–Mg": {"length_Å": 1.916, "ICOHP_eV": -1.46, "ICOBI": 0.13}}, {"atoms": "1 F, bonded to 1 Mg", "height_over_those_Å": -0.46, "Bader_charge_e": -0.86, "Löwdin_charge_e": -0.69, "F–Mg": {"length_Å": 1.97, "ICOHP_eV": -1.22, "ICOBI": 0.11}}, {"atoms": "1 F, bonded to 5 Mg, with at least one of those over 0.6 Å above it", "height_over_those_Å": -0.11, "Bader_charge_e": -0.94, "Löwdin_charge_e": -0.76, "F–Mg": {"length_Å": 2.176, "range_Å": [2.08, 2.29], "ICOHP_eV": -0.8, "ICOBI": 0.07}}, {"atoms": "4 H, bonded to 1 O", "height_over_those_Å": 0.6, "Bader_charge_e": 0.61, "Löwdin_charge_e": 0.38, "H–O": {"length_Å": 0.976, "ICOHP_eV": -9.63, "ICOBI": 0.76}}], "lowest_and_highest_added_atom_over_the_starting_top_Å": [-0.04, 2.53], "mean_distance_to_the_nearest_like_added_atom_Å": {"H": 2.39, "F": 2.66}, "the_surface's_atoms": [{"atoms": "2 Mg, bonded to 1 F of the added atoms", "rise_Å": 0.08, "Bader_charge_e": [1.74, 1.75], "change_of_Löwdin_charge_e": 0.01, "back_bonds_an_atom": {"before": 5.5, "kept": 5.0, "broken": 0.5}, "kept_back_bonds": {"to": "O", "length_Å": [2.098, 2.099], "ICOHP_eV": [-1.39, -1.42], "ICOBI": [0.153, 0.151]}}, {"atoms": "2 Mg, bonded to 2 F of the added atoms", "rise_Å": 0.19, "Bader_charge_e": [1.74, 1.76], "change_of_Löwdin_charge_e": 0.02, "back_bonds_an_atom": {"before": 5.0, "kept": 4.0, "broken": 1.0}, "kept_back_bonds": {"to": "O", "length_Å": [2.094, 2.14], "ICOHP_eV": [-1.36, -1.28], "ICOBI": [0.159, 0.142]}}, {"atoms": "1 lifted Mg, bonded to 4 F of the added atoms", "rise_Å": 2.08, "Bader_charge_e": [1.74, 1.78], "change_of_Löwdin_charge_e": 0.11, "back_bonds_an_atom": {"before": 5.0, "kept": 1.0, "broken": 4.0}, "kept_back_bonds": {"to": "O", "length_Å": [2.098, 1.947], "ICOHP_eV": [-1.41, -1.65], "ICOBI": [0.17, 0.196]}}, {"atoms": "3 O, bonded to 1 H of the added atoms", "rise_Å": 0.04, "Bader_charge_e": [-1.74, -1.54], "change_of_Löwdin_charge_e": 0.3, "back_bonds_an_atom": {"before": 5.0, "kept": 4.0, "broken": 1.0}, "kept_back_bonds": {"to": "Mg", "length_Å": [2.104, 2.152], "ICOHP_eV": [-1.45, -1.14], "ICOBI": [0.171, 0.122]}}, {"atoms": "1 lifted O, bonded to 1 H of the added atoms", "rise_Å": 2.05, "Bader_charge_e": [-1.74, -1.42], "change_of_Löwdin_charge_e": 0.31, "back_bonds_an_atom": {"before": 5.0, "kept": 2.0, "broken": 3.0}, "kept_back_bonds": {"to": "Mg", "length_Å": [2.098, 1.97], "ICOHP_eV": [-1.41, -1.71], "ICOBI": [0.17, 0.192]}}], "broken_back_bonds_in_the_cell": 7}, "levels_eV": {"about": "The edges are the highest filled and lowest empty levels on the mesh, from the vacuum over the top face. The whole slab's are often states of its untreated back, so the upper half's take only levels with a third or more of their weight above about the starting slab's middle, and can jump by 1 eV or more as a level crosses that share. They are a thin slab's, which may be surface states, and aren't the bulk's ionisation energy or electron affinity.", "edges": {"r²SCAN+rVV10": {"before": {"whole_slab": [-5.46, -1.36], "upper_half": [-5.46, -1.36]}, "after": {"whole_slab": [-6.13, -1.9], "upper_half": [-6.13, -1.38]}}, "HSE06": {"before": {"whole_slab": [-6.11, -1.23], "upper_half": [-6.11, -1.23]}, "after": {"whole_slab": [-6.83, -1.81], "upper_half": [-6.83, -1.29]}}}, "rise_of_the_vacuum_level_over_the_held_atoms'_potential": {"r²SCAN+rVV10": 0.64, "RPBE": 0.64, "rev-vdW-DF2": 0.61, "HSE06": 0.69}}, "other_structures": {"others_that_r²SCAN+rVV10_relaxed_to_within_0.01_to_0.2_eV_a_cell": 5, "some_with_other_sites_or_bonds (which needn't be the next lowest)": [{"r²SCAN+rVV10_energy_above_this_one_eV_a_cell": 0.12, "added_atoms": "4 H bonded to 1 O; 2 F bonded to 4 Mg; 1 F bonded to 1 Mg; 1 F bonded to 2 Mg. Broken bonds of the surface's own: 9."}, {"r²SCAN+rVV10_energy_above_this_one_eV_a_cell": 1.43, "added_atoms": "2 F bonded to 1 H and 1 Mg; 2 F bonded to 1 Mg; 2 H bonded to 1 F; 2 H bonded to 1 O. Broken bonds of the surface's own: 0."}]}, "structure": {"about": "Relaxed in r²SCAN+rVV10, in Cartesian Å, and without its 32 deepest atoms.", "cell": [[11.866, 0.0, 0.0], [0.0, 11.866, 0.0], [0.0, 0.0, 24.0]], "added": ["H 5.66 2.47 8.78", "F 3.21 3.26 8.30", "F 3.29 5.98 8.17", "F 5.95 5.96 7.83", "H 6.98 4.83 6.94", "H 4.81 6.98 6.93", "H 6.92 6.93 6.91", "F 4.35 4.37 6.20"], "others": ["O 5.97 3.24 8.29", "Mg 4.59 4.61 8.29", "Mg 2.85 2.86 6.44", "Mg 5.97 2.77 6.36", "Mg 2.75 5.97 6.34", "O 7.48 7.49 6.32", "O 7.55 4.41 6.27", "O 4.40 7.57 6.26", "O 10.37 10.38 6.24", "O 10.38 1.46 6.23", "O 10.36 7.42 6.23", "O 1.45 10.39 6.23", "O 7.41 10.37 6.23", "O 10.38 4.43 6.23", "O 4.42 10.39 6.23", "O 1.43 1.44 6.23", "Mg 8.94 2.89 6.22", "Mg 2.88 8.96 6.21", "O 4.43 1.43 6.21", "O 1.42 7.46 6.21", "Mg 8.94 8.95 6.21", "O 7.45 1.42 6.20", "Mg 11.85 11.86 6.20", "O 1.42 4.44 6.20", "Mg 11.85 2.96 6.20", "Mg 2.95 11.86 6.19", "Mg 11.84 8.90 6.19", "Mg 8.89 11.85 6.19", "Mg 11.84 5.92 6.19", "Mg 5.91 11.85 6.18", "Mg 9.00 5.92 6.17", "Mg 5.91 9.01 6.16", "O 5.92 2.97 4.19", "O 2.96 5.93 4.19", "Mg 4.42 1.50 4.14", "O 8.87 8.88 4.14", "O 2.96 2.97 4.14", "Mg 1.49 4.43 4.14", "Mg 7.35 4.47 4.14", "O 8.87 5.93 4.14", "O 8.87 2.97 4.14", "Mg 4.46 7.36 4.14", "O 5.92 8.89 4.14", "O 2.96 8.89 4.14", "Mg 1.48 1.49 4.12", "Mg 4.45 4.46 4.12", "Mg 7.40 1.48 4.12", "Mg 1.47 7.41 4.12", "Mg 7.35 7.36 4.12", "O 11.84 11.86 4.11", "O 2.94 11.85 4.11", "O 11.84 5.93 4.11", "Mg 10.37 1.47 4.11", "O 11.84 2.95 4.11", "O 11.84 8.90 4.11", "Mg 1.46 10.38 4.11", "O 5.92 11.85 4.11", "O 8.89 11.85 4.11", "Mg 10.37 4.43 4.11", "Mg 10.37 10.38 4.11", "Mg 10.37 7.42 4.10", "Mg 4.42 10.38 4.10", "Mg 7.41 10.38 4.10", "O 5.91 5.92 4.05"]}, "run_times": ["r²SCAN+rVV10 relaxation of the starting surface in our DFT code, with other functionals' single points (96 atoms): 592 s on 16 vCPUs (AMD EPYC).", "r²SCAN+rVV10 relaxations of a gas in our DFT code, with other functionals' single points, 3 runs (2 to 3 atoms): 746 to 1,851 s each on 8 vCPUs (AMD EPYC, Intel Xeon).", "relaxations with the treatment undone, on the learned potential PET-MAD-S (1.6): 36 s on 16 vCPUs (AMD EPYC).", "HSE06 single points in our DFT code, from r²SCAN+rVV10's states (96 atoms): 1,001 s on 32 vCPUs (AMD EPYC 9755).", "basin hopping on the learned potentials PET-MAD-XS and PET-MAD-S (1.6), 3 runs (104 atoms): 1,857 to 2,814 s each on 16 vCPUs (AMD EPYC).", "random changes to structures, with no calculation, 2 runs: 7 s each on 4 vCPUs (AMD EPYC).", "relaxations with a learned potential, and not DFT, 3 runs (104 atoms): 1 to 20 s each on one shared H100.", "r²SCAN+rVV10 relaxations of a coverage's candidates in our DFT code, with other functionals' single points (104 atoms): 3,752 s on 16 vCPUs (AMD EPYC 9755).", "r²SCAN+rVV10 relaxations of the surfaces that products leave behind, in our DFT code, with other functionals' single points (101 atoms): 1,195 s on 16 vCPUs (Intel Xeon).", "HSE06 single points in our DFT code, from r²SCAN+rVV10's states (104 atoms): 100 s on one H100."]}